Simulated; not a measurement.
{"fragment": "HF", "formula": "HF", "covered_by": "F*, 10 in the cell, or 9.9 a nm²", "face": "Rh(111)", "about": "Part of a network of reactions for the thermal atomic layer deposition of Rh on itself. The slab was cut from the crystal at rev-vdW-DF2's lattice (a = 3.811 Å), and is 6.6 Å thick, with its lowest 50% of atoms held. In rev-vdW-DF2's tests of this slab with Cl, CO and an adatom, a finer k-mesh than the energies' moved an energy of adsorption by up to 0.01 eV (0.6%), a wider cell (where the site was the same) by 0.04 eV (2.1%), and more held layers by 0.06 eV (3.0%), where the percentages are of those energies' mean size. The clean slab has no moment in rev-vdW-DF2, but r²SCAN+rVV10 has a magnetic state that is 3 meV an atom lower, which isn't used.", "method": "Plane-wave PAW DFT in our DFT code. rev-vdW-DF2 made the structures and vibrations, from starts that learned potentials proposed, and r²SCAN+rVV10, optB88-vdW and RPBE are single points on those structures. optB88-vdW is close kin to rev-vdW-DF2, so their agreement shows little. RPBE has no dispersion, so it binds large fragments too weakly, to the slab and to each other. A star marks what is adsorbed. Energies are electronic, with no zero-point energy unless they say so. PET-MAD ran with D3 dispersion. The slab is Rh64, with its lowest 32 atoms held, in a cell of 1.01 nm² by 22.5 Å, with a dipole correction. Its k-mesh is 2×2 shifted for structures and 3×3 shifted for energies, which are extrapolated from a Gaussian smearing of 0.2 eV. Each energy had a search for lower electronic states. rev-vdW-DF2's also tested for a magnet, and the other methods have spin only where it found one. In a bond or a structure the slab's atoms are marked (s) and the layer's (l), and z is from the slab's highest atom under the layer alone. Atoms count as bonded within 1.22 times the sum of their covalent radii plus 0.1 Å, and hollows of different stacking aren't told apart. Wavenumbers are with the slab held still, so by the reduced mass the stretch of a bond to one of its atoms is too low, by up to about half where that atom is much the lighter. The layer is held still too, so the stretch of a heavy atom's bond to one of its light atoms can be several times too low. The layer's copies are spectators, and whatever the equation names is added to them. Every structure has that same count, which stay whole on the slab but are arranged anew, and its energy is taken against the layer alone, as its own search arranged it, which needn't be the lowest way. What is added can squeeze the spectators into the rest of a small cell, which can cost more than on a wide face at this coverage. Only a metal atom that is added, bare or in a complex, may bond to spectators, and not if one of its ligands is their like. Any other bond to one counts as another species, and so as another step. Whether such a layer would form, or last at a process's temperature, isn't tested here.", "the_layer_alone_in_rev-vdW-DF2": {"copies_by_their_bonds": {"F to 2 Rh": 4, "F to 1 Rh": 3, "F to 3 Rh": 3}}, "known_errors": ["Against 9 binding energies of H, O and small molecules on Ru, Rh and Ir, derived from measurements, the mean absolute error was 0.33 eV (29% of the mean size) in rev-vdW-DF2, 0.49 (43%) in r²SCAN+rVV10, 0.33 (29%) in optB88-vdW and 0.29 (25%) in RPBE. In rev-vdW-DF2, all of them were too strong. RPBE's error is mostly that of NH₃ and two alkanes, which it binds too weakly or not at all. In rev-vdW-DF2, 7 differences between them of over 0.2 eV (0.61 on average) were 25% off, and 100% had the right sign. So rev-vdW-DF2 missed our pass mark (0.2 eV and 25%, with differences under 50% off and 85% right in sign). Trends between faces are barely tested. No measured case had a halogen, a precursor or a large ligand, or was on Mo or a compound.", "That check is of clean faces. Among spectators only two values were checked, water's binding among O on Ru and CO's barrier to burning among O on Rh (with 0.44 of a layer, against the measured 0.5), and the mean absolute error was 0.18 eV (20% of the mean size) in rev-vdW-DF2, 0.33 (37%) in r²SCAN+rVV10, 0.18 (21%) in optB88-vdW and 0.27 (30%) in RPBE. These are too few for a pass.", "A lower arrangement may exist. A fragment that is no step's reactant has seldom had such a start.", "Of 161 random states and tops on covered faces, a search twice as long from another seed found one lower by over 0.1 eV for 29 (18%), by 1.12 eV at most, and only a higher one for 25. It found one for 1 of the 2 that had none.", "In 14 random cases with no spin in the narrower cells, VASP's r²SCAN+rVV10 gave the saddles' heights over their two ends within 0.008 eV of this program's on average (1.0% of their mean size), and 0.04 eV at worst."], "search": "The learned potential PET-MAD relaxed 72 starts, and then 32 changes to the lowest. Some were set aside, as it bonded to a spectator (24 starts). Another learned potential relaxed the lowest again. DFT relaxed 5 of the proposed structures.", "reaction": "HF(g) → HF*", "its_energy_eV": {"covered": {"rev-vdW-DF2": -0.73, "r²SCAN+rVV10": -0.92, "optB88-vdW": -0.76, "RPBE": -0.22, "range": "0.70 eV, 106% of their mean size (0.19 eV without RPBE)", "signs": "agree"}, "clean": {"rev-vdW-DF2": -0.19, "r²SCAN+rVV10": -0.25, "optB88-vdW": -0.21, "RPBE": -0.05}}, "rise_from_the_clean_face_eV": {"rev-vdW-DF2": -0.55, "r²SCAN+rVV10": -0.67, "optB88-vdW": -0.55, "RPBE": -0.17, "range": "0.50 eV, 103% of their mean size (0.12 eV without RPBE)", "signs": "agree"}, "in_rev-vdW-DF2": {"bonded": "F to 1 Rh", "bonded_on_the_clean_face": "no bond to the slab", "bonds_to_the_slab_Å": {"F1–Rh(s)": [2.16]}, "own_bonds_Å": {"F1–H2": 1.06}, "bader_charge_e": 0.06, "bader_charges_e": {"F1": -0.65, "H2": 0.71}, "work_function_eV": {"the_layer_alone": 7.8, "with_it": 7.7}, "wavenumbers_cm-1": "147 233 363 990 1194 1802", "to_the_nearest_spectators_Å": ["H2–F(l) 1.28", "F1–F(l) 2.66", "F1–F(l) 2.89"], "structure_Å": "F1 0.00 0.00 2.06; H2 -0.33 -1.00 2.19; Rh(s) 0.46 0.06 -0.04; F(l) -0.73 -2.20 1.99; F(l) 2.39 -1.08 1.60; F(l) 1.87 2.20 1.86"}, "notes": ["HF* is bound differently on the clean face (no bond to the slab), so the two faces' values are of unlike states."], "notes_on_the_results": {"doubts": ["In rev-vdW-DF2 2 of 5 starts of HF* didn't stay as they were. The lowest of those bonded to a spectator, or changed or pushed off one, 0.00 eV above the given state."]}, "run_times": ["a search for a fragment's layers with the learned potential PET-MAD (88 atoms): 1,709 s on 16 vCPUs (AMD EPYC).", "anneals by molecular dynamics, and relaxations with a learned potential, and not DFT (74 atoms): 104 s on one shared H100.", "relaxations with a learned potential, and not DFT, 2 runs (74 to 76 atoms): 1 s each on one shared H100.", "rev-vdW-DF2 relaxation of a slab in our DFT code, 9 runs (74 to 76 atoms): 43 to 177 s each on 16 vCPUs (AMD EPYC, Intel Xeon).", "rev-vdW-DF2 single point on a slab in our DFT code, with a search for lower electronic states, 3 runs (74 to 76 atoms): 16 to 287 s each on 16 vCPUs (AMD EPYC).", "a search for a fragment's poses with the learned potential PET-MAD (66 atoms): 95 s on 16 vCPUs (AMD EPYC).", "a search for a fragment's poses among spectators with the learned potential PET-MAD (76 atoms): 337 s on 16 vCPUs (AMD EPYC).", "r²SCAN+rVV10 single point on a slab in our DFT code, with a search for lower electronic states, 2 runs (74 to 76 atoms): 117 to 195 s each on 16 vCPUs (AMD EPYC, Intel Xeon).", "optB88-vdW single point on a slab in our DFT code, with a search for lower electronic states, 2 runs (74 to 76 atoms): 38 to 47 s each on 16 vCPUs (AMD EPYC).", "RPBE single point on a slab in our DFT code, with a search for lower electronic states, 2 runs (74 to 76 atoms): 30 to 57 s each on 16 vCPUs (AMD EPYC).", "rev-vdW-DF2 force constants of an adsorbate by finite differences in our DFT code (76 atoms): 234 s on 16 vCPUs (Intel Xeon)."]}